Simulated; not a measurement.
{"formula": "Y3MnS6", "space_group": "Cmc2_1", "property": "band gap", "method": {"name": "HSE06, without phonons or spin–orbit coupling", "program": "dft", "known_error": "In our tests on 44 magnetic insulators of 3d metals, HSE06 missed the measured gap, mostly an edge of absorption, by 0.7 eV on average, and was usually too wide."}, "notes": ["Whether the gap is direct is judged in the zone of the magnetic cell, which is twice as large as the crystal's primitive cell and folds its bands.", "HSE06 can hold up moments and open a false gap in a compound that is really a metal, as many with one d electron or a mixed valence are.", "The remaining notes are on the crystal's structure and ground state.", "r²SCAN can choose the wrong magnetic order, or give one to a crystal that really has none."], "caution": "The crystal's structure or ground state is in some doubt; see the notes after the results.", "structure": {"cell": {"a": 10.475, "b": 13.359, "c": 6.549}, "sites": [["Y", "4a", 0, 0.0983, 0], ["Y", "8b", 0.1809, 0.4024, 0.0779], ["Mn", "4a", 0, 0.2979, 0.6122], ["S", "4a", 0, 0.2786, 0.2604], ["S", "4a", 0, 0.4611, 0.7644], ["S", "8b", 0.1636, 0.0278, 0.2889], ["S", "8b", 0.1623, 0.233, 0.7971]], "relaxed_in": "r²SCAN", "starting_structure": "a calculated one from the Alexandria database"}, "values": {"band_gap_eV": 0.83, "gap_type": "indirect, but nearly direct", "least_direct_gap_eV": 0.85}, "ground_state": {"method": "r²SCAN", "program": "dft", "energy_above_hull_meV_per_atom": 83, "band_gap_eV": 0.2, "magnetic_order": "antiferromagnetic"}, "notes_on_the_results": {"notes": ["The remaining notes are on the crystal's structure and ground state.", "Calculated moments can open a gap as narrow as this crystal's in one that is really a metal, as r²SCAN's do in TaSe₂, though a real gap may also be wider."]}, "run_times": {"this_property": ["HSE06 single point with band energies, 3 runs (40 atoms, 9 k-points, spin-polarised): from 3.0 min (bands at 9 k-points) to 4.7 min (bands at 16 k-points) on 32 vCPUs (AMD EPYC), summing to 11 min.", "PBEsol+U single point, 2 runs (40 atoms, 4 k-points, spin-polarised): 22 to 28 s each on 4 vCPUs (AMD EPYC).", "PBEsol+U search for the lowest filling of the orbitals (40 atoms, 4 k-points, spin-polarised, light settings): 84 s on 4 vCPUs (AMD EPYC).", "Together these used 6.1 vCPU-hours."]}}